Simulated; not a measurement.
{"formula": "ZnBeSe2", "space_group": "Cm", "property": "elastic stiffness", "method": {"name": "r²SCAN, from the stresses under strains of about 1% with the atoms relaxed, at 0 K", "program": "dft", "known_error": "In our tests of r²SCAN on semiconductors and insulators without moments, the bulk modulus was typically 6% from the measured one (167 crystals), and the shear modulus 4%, mostly too high (57)."}, "notes": ["The constants are the independent ones, in Voigt's notation, with x along a and y in the plane of a and b.", "The first three moduli are a polycrystal's, as Hill's means of Reuss's and Voigt's bounds, and they give the sound speeds and the Debye temperature. The hydrostatic bulk modulus is a single crystal's, in the limit of zero pressure. The minimum conductivity is Cahill's estimate of what vibrations alone would carry in the same solid fully disordered, at high temperature, and isn't the crystal's.", "An elastically stable crystal can still have unstable vibrations.", "The remaining notes are on the crystal's structure and ground state.", "The gap in r²SCAN is typically 20 to 30% too narrow, by our tests."], "values": {"bulk_modulus_GPa": 71.2, "shear_modulus_GPa": 39.3, "young_modulus_GPa": 99.6, "poisson_ratio": 0.27, "elastically_stable": true, "elastic_constants_GPa": {"C11": 130, "C12": 37.0, "C13": 48.4, "C22": 124, "C23": 46.2, "C33": 124, "C44": 37.9, "C55": 45.8, "C66": 34.1, "C15": 13.3, "C25": -5.2, "C35": -3.7, "C46": -2.9}, "density_g_per_cm3": 4.84, "hydrostatic_bulk_modulus_GPa": 71.2, "bulk_modulus_bounds_GPa": [71.2, 71.2], "shear_modulus_bounds_GPa": [38.6, 40.0], "universal_anisotropy_index": 0.18, "bulk_over_shear_modulus": 1.81, "young_moduli_along_x_y_z_GPa": [103, 103, 96.0], "linear_compressibilities_along_x_y_z_per_TPa": [4.69, 5.01, 4.35], "longitudinal_sound_speed_km_per_s": 5.05, "transverse_sound_speed_km_per_s": 2.85, "mean_sound_speed_km_per_s": 3.17, "debye_temperature_K": 348, "minimum_lattice_thermal_conductivity_W_per_m_K": 0.81}, "structure": {"cell": {"a": 14.188, "b": 3.81, "c": 6.641, "beta": 117.47}, "sites": [["Zn", "2a", 0, 0, 0], ["Zn", "2a", 0.2423, 0, 0.9102], ["Be", "2a", 0.4933, 0, 0.4895], ["Be", "2a", 0.7495, 0, 0.4188], ["Se", "2a", 0.0499, 0, 0.6962], ["Se", "2a", 0.3108, 0, 0.3231], ["Se", "2a", 0.5685, 0, 0.2525], ["Se", "2a", 0.8082, 0, 0.7921]], "relaxed_in": "r²SCAN", "starting_structure": "a calculated one from the Alexandria database"}, "ground_state": {"method": "r²SCAN", "program": "dft", "energy_above_hull_meV_per_atom": 36, "magnetic_order": "none"}, "run_times": {"this_property": ["r²SCAN relaxation in a fixed cell for the elastic constants, 9 runs (8 atoms, 135 k-points): from 6 s (3 steps) to 17 s (4 steps) on 16 vCPUs (AMD EPYC), summing to 1.8 min."]}}